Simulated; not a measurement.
{"film": "amorphous In–Ga–Zn oxide (In:Ga:Zn = 1:1:4)", "defect": "one added H", "method": "Plane-wave PAW DFT in VASP 6.6.1, with the potentials In_d, Ga_d_GW, Zn, O and H, at 450 eV, in a periodic amorphous cell of about 72 metal atoms, made self-consistent at the one k-point (¼, ¼, ¼). Each run begins with a rough one in PBEsol, which in a charged cell gives a BRMIX warning, as it starts from neutral atoms. Every run is a single point at a structure that r²SCAN relaxed in our DFT code, in a cell that a learned potential had quenched. A defect's structure is a minimum from a search about one site. It needn't be the lowest there, nor its charge the stable one. The cell has one defect for about 100 O, and a uniform background cancels any charge. Its O are matched to the perfect film's by the least movement, which also names any vacant site, and a distance from the defect is from the nearest of that site and its H. The O K edge is the absorption of X-rays by one O's 1s electron, in the dipole approximation, as the mean of three polarisations. The cell is made self-consistent, without spin, with a whole 1s electron or half of one taken from that O and from the cell, in the meta-GGA r²SCAN or LAK. With that density held, the empty levels are found at four special k-points. A line's energy is its level, plus the cost in total energy of the whole hole in the same functional, plus one constant for each method, which puts crystalline ZnO's highest peak at 537.6 eV, the median of seven published spectra, which span 1.1 eV. Lines are Gaussians, 1 eV wide at half height, and there are no vibrations or excitations of a second electron. Everything is for 528 to 548 eV. The edge is where the cross-section first reaches 0.25 Mb, the mean energy is weighted by it, and a peak is a maximum that stands out by 3% of the highest. An initial-state shift is the depth of r²SCAN's 1s level with no hole, less the mean in the perfect cell. For that, the levels of the half of the atoms that lie furthest from the defect are aligned with the perfect cell's. The O is the hydroxyl's, or at a vacancy the one within 4 Å whose level the vacancy changes most, up or down. It's compared with the O at the same site of the perfect film. A film's spectrum would be the mean over all its O. The initial-state shifts aren't corrected for the charged defect's periodic images or background. In, Ga and Zn count as bonded to O within 2.65, 2.35 and 2.5 Å, and to H within 2.45, 2.2 and 2.25, and H to O within 1.3.", "film's_making": "The film is modelled by 6 cubic, periodic and stoichiometric cells of 156 atoms, with no surface and no hydrogen of their own. A learned potential cooled each from a melt, at 10 K/ps from 1,900 to 700 K, at no pressure. 2 more of this film's cells were dropped for beginning to crystallise. r²SCAN relaxed the cells to zero pressure, though a cube keeps a shear stress of about 1 GPa, and aged them: it put a vacancy (neutral, and +2) or a proton at each O, or a hydride beside each metal atom, relaxed, undid that and relaxed again, and kept any form that was over 0.04 eV lower with no O–O or metal–metal bond. A wider search can still find lower ones. A sputtered or ALD film isn't made so, and its structure may differ.", "known_errors": "At three sites in r²SCAN with a whole hole, a 3×3×3 mesh in place of the four k-points changed the cross-section by 1% on average, and moved the edge and peaks by at most 0.1 eV, though a faint peak can come or go. No larger cell was tried, and no second code has repeated a spectrum.", "lab_check": "Six measured peaks of crystalline β-Ga₂O₃, In₂O₃ and Mg(OH)₂ were compared with our nearest ones. On the scale that we had fixed beforehand, from the highest peaks of ZnO and MgO, r²SCAN's with a whole hole were 1.0 eV off on average, or 30% of the peaks' spacing, which misses our bar of 15%. That matched different peaks of MgO, so after seeing the spectra we set the scale here on ZnO alone. On it the miss is 0.5 eV (15%) with a whole hole in either functional, which is no fresh test. Half a hole does as well on the oxides, but gives no separate first peak in the hydroxide. The heights weren't checked, and we found no measured spectrum of a film like these or of a defect.", "series": "O K edges: added H atoms in amorphous In–Ga–Zn oxide (In:Ga:Zn = 1:1:4)", "cell": {"name": "cell 4, site 125", "atoms_with_no_defect": "In12 Ga12 Zn48 O84", "side_Å": 12.52, "film's_density_g/cm³": 5.7}, "charge": "+1", "hydrogen_is": "a hydroxyl", "atoms_within_4_Å_of_the_defect_or_described_below,_by_their_numbers_in_this_cell,_xyz_in_Å": "H 156: 0.00 0.00 0.00; O 95: 0.26 -0.18 0.95; O 115: -0.56 0.57 -1.52; Ga 14: 1.91 -1.16 1.03; Zn 52: -1.34 -1.52 1.40; Zn 50: 0.39 1.76 1.72; Zn 25: 0.90 1.90 -1.59; O 122: 1.50 2.48 0.23; O 153: 1.93 -2.13 -0.49; O 152: -2.58 1.21 0.60; Zn 68: -1.94 1.94 -1.05; Ga 15: -0.53 -0.53 -2.97; O 150: -2.64 -1.83 -0.06; Zn 65: 2.66 -0.92 -1.77; O 125: 2.77 0.96 -1.79; O 79: 3.38 -0.12 1.01; O 93: 1.21 -1.17 -3.14; O 112: -0.49 -3.32 1.32; O 131: -1.66 -0.73 3.13; Zn 45: 0.74 -3.56 -0.16; O 155: -0.85 3.54 -1.18; Zn 61: -1.98 -2.90 -1.61; In 5: 3.47 1.70 0.07; O 102: -1.06 2.65 2.63; O 134: 2.15 -2.29 2.43", "O": "atom 95", "is": "a hydroxyl's O", "neighbours_(and_how_many_O_each_metal_has)": "Ga at 1.92 Å (4 O), Zn at 2.09 Å (4 O), Zn at 2.14 Å (4 O); H at 1.004 Å", "from_the_defect_Å": 1.0, "in_the_perfect_film": "Ga at 1.81 Å (4 O), Zn at 1.92 Å (4 O), Zn at 1.95 Å (4 O)", "moved_from_there_Å": 0.25, "initial-state_shift_in_r²SCAN_eV": 1.4, "of_which_the_change_from_the_perfect_film_eV": 1.89, "absorption_in_the_perfect_film": {"cross-section_in_Mb_at_every_0.5_eV_from_528_eV": {"r²SCAN, whole hole": "0.00 0.00 0.00 0.00 0.00 0.01 0.04 0.09 0.18 0.31 0.50 0.71 0.85 0.96 1.06 1.15 1.14 0.97 0.84 0.75 0.60 0.52 0.50 0.53 0.57 0.57 0.54 0.49 0.44 0.41 0.39 0.35 0.31 0.28 0.27 0.29 0.34 0.39 0.40 0.35 0.33", "r²SCAN, half a hole": "0.00 0.00 0.00 0.00 0.01 0.03 0.07 0.11 0.18 0.30 0.46 0.57 0.66 0.78 0.95 1.12 1.17 1.17 1.26 1.11 0.84 0.71 0.68 0.69 0.70 0.70 0.67 0.62 0.59 0.54 0.48 0.43 0.39 0.35 0.34 0.37 0.42 0.44 0.40 0.36 0.38", "LAK, whole hole": "0.00 0.00 0.00 0.00 0.00 0.01 0.04 0.10 0.19 0.33 0.53 0.75 0.88 0.98 1.07 1.13 1.09 0.92 0.80 0.72 0.58 0.50 0.48 0.52 0.56 0.56 0.52 0.46 0.41 0.39 0.37 0.33 0.29 0.27 0.26 0.29 0.34 0.38 0.38 0.34 0.32"}, "peaks_in_eV_(and_Mb)": {"r²SCAN, whole hole": "535.7 (1.17), 540.4 (0.57), 546.8 (0.40)", "r²SCAN, half a hole": "537.0 (1.26), 546.4 (0.44)", "LAK, whole hole": "535.6 (1.13), 540.2 (0.56), 546.7 (0.39)"}, "edge_eV": {"r²SCAN, whole hole": 532.29, "r²SCAN, half a hole": 532.33, "LAK, whole hole": 532.25}, "mean_energy_eV": {"r²SCAN, whole hole": 538.56, "r²SCAN, half a hole": 538.9, "LAK, whole hole": 538.47}}, "absorption_with_the_defect": {"cross-section_in_Mb_at_every_0.5_eV_from_528_eV": {"r²SCAN, whole hole": "0.00 0.00 0.00 0.00 0.00 0.00 0.00 0.00 0.00 0.01 0.03 0.09 0.20 0.35 0.60 0.89 1.07 1.16 1.28 1.42 1.35 1.09 1.09 1.36 1.35 0.87 0.60 0.57 0.54 0.47 0.40 0.36 0.32 0.30 0.28 0.27 0.26 0.26 0.25 0.25 0.29", "r²SCAN, half a hole": "0.00 0.00 0.00 0.00 0.00 0.00 0.00 0.00 0.01 0.02 0.05 0.10 0.18 0.31 0.50 0.63 0.72 0.88 1.10 1.30 1.26 1.10 1.02 0.99 1.23 1.52 1.47 1.25 0.98 0.73 0.61 0.54 0.47 0.43 0.38 0.34 0.33 0.33 0.31 0.33 0.38", "LAK, whole hole": "0.00 0.00 0.00 0.00 0.00 0.00 0.00 0.00 0.00 0.01 0.03 0.08 0.18 0.33 0.57 0.88 1.09 1.17 1.28 1.41 1.38 1.14 1.08 1.28 1.29 0.85 0.57 0.53 0.52 0.47 0.40 0.36 0.32 0.29 0.28 0.26 0.25 0.25 0.25 0.24 0.27"}, "peaks_in_eV_(and_Mb)": {"r²SCAN, whole hole": "537.6 (1.44), 539.7 (1.43)", "r²SCAN, half a hole": "537.7 (1.31), 540.6 (1.55)", "LAK, whole hole": "537.7 (1.44), 539.7 (1.35)"}, "edge_eV": {"r²SCAN, whole hole": 534.19, "r²SCAN, half a hole": 534.3, "LAK, whole hole": 534.27}, "mean_energy_eV": {"r²SCAN, whole hole": 539.35, "r²SCAN, half a hole": 540.1, "LAK, whole hole": 539.34}}, "change_from_the_perfect_film_eV": {"edge": {"r²SCAN, whole hole": 1.91, "r²SCAN, half a hole": 1.97, "LAK, whole hole": 2.02}, "mean energy": {"r²SCAN, whole hole": 0.79, "r²SCAN, half a hole": 1.2, "LAK, whole hole": 0.86}}, "run_times": ["r²SCAN ground state, with core levels and field gradients, in VASP, 2 runs (156 to 157 atoms): 418 to 666 s each on 16 vCPUs (AMD EPYC).", "r²SCAN single point with a core hole, and its absorption at that density, in VASP, 2 runs (156 to 157 atoms): 2,103 to 2,282 s each on 16 vCPUs (AMD EPYC).", "r²SCAN single point with half a core hole, and its absorption at that density, in VASP, 2 runs (156 to 157 atoms): 2,185 to 2,196 s each on 16 vCPUs (AMD EPYC).", "LAK single point with a core hole, and its absorption at that density, in VASP, 2 runs (156 to 157 atoms): 1,793 to 2,205 s each on 16 vCPUs (Intel Xeon).", "LAK ground state, with core levels and field gradients, in VASP, 2 runs (156 to 157 atoms): 518 to 542 s each on 16 vCPUs (Intel Xeon)."]}